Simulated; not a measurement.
{"formula": "BaCoTeO5", "space_group": "C2/c", "property": "electronic permittivity and Born charges", "method": {"name": "HSE06 perturbation theory, with the ions held, on the structure from r²SCAN+U (U = 2.3 eV on Co), in its magnetic order", "program": "dft", "known_error": "In our tests of HSE06 on 15 magnetic insulators, beside four in which it gave no value or didn't finish, the electronic permittivity was typically 6% from the measured one, and no crystal's mean error was much over 10%, except in two compounds of Eu, whose values were 20 and 51% too high."}, "notes": ["The indices and the reflectance, at normal incidence, hold well below the gap and above the vibrations, and the polarisability is by Clausius and Mossotti's relation. A single permittivity is a mean over directions, and the single index and the reflectance follow from the mean electronic permittivity. The principal indices are listed lowest first, and the birefringence is their spread.", "Tensors have x along a and y in the plane of a and b, and a Born tensor is that of the atom at its site's listed position, with a row for each direction of the field. An element's sites are numbered in the structure's order.", "The structure's stability wasn't tested in HSE06.", "The values leave out spin–orbit coupling.", "The remaining notes are on the crystal's structure and ground state.", "In our tests on oxides, the gap in r²SCAN with a U missed measured ones by 0.5 eV on average, and was about as often too wide as too narrow.", "r²SCAN+U can choose the wrong magnetic order, or give one to a crystal that really has none."], "structure": {"cell": {"a": 6.959, "b": 9.649, "c": 7.454, "beta": 112.23}, "sites": [["Ba", "4e", 0, 0.3367, 0.25], ["Co", "4e", 0, 0.6924, 0.25], ["Te", "4a", 0, 0, 0], ["O", "4e", 0, 0.0605, 0.25], ["O", "8f", 0.0912, 0.1843, 0.5873], ["O", "8f", 0.2154, 0.4389, 0.9225]], "relaxed_in": "r²SCAN+U (U = 2.3 eV on Co)", "starting_structure": "a calculated one from the Alexandria database"}, "values": {"electronic_permittivity": 3.68, "refractive_index": 1.92, "principal_refractive_indices": [1.874, 1.936, 1.945], "birefringence": 0.072, "reflectance_below_the_gap": 0.099, "electronic_polarisability_Å3_per_formula_unit": 13.0, "electronic_permittivity_tensor": [[3.61, 0, 0.12], [0, 3.78, 0], [0.12, 0, 3.65]], "born_charges_e": [{"site": "Ba", "mean": 2.75, "tensor": [[2.8, 0, 0.39], [0, 2.97, 0], [0.37, 0, 2.48]]}, {"site": "Co", "mean": 2.26, "tensor": [[2.02, 0, 0.36], [0, 2.57, 0], [-0.01, 0, 2.19]]}, {"site": "Te", "mean": 5.46, "tensor": [[5.28, 0.03, -0.47], [0.3, 4.93, -0.03], [0.07, 0.48, 6.17]]}, {"site": "O1", "mean": -2.26, "tensor": [[-1.58, 0, 0.98], [0, -1.73, 0], [0.86, 0, -3.46]]}, {"site": "O2", "mean": -2.04, "tensor": [[-1.83, 0.11, 0.01], [0.07, -2.36, -0.36], [-0.02, -0.39, -1.93]]}, {"site": "O3", "mean": -2.07, "tensor": [[-2.43, -0.44, -0.63], [-0.5, -2.01, -0.22], [-0.63, -0.21, -1.76]]}]}, "ground_state": {"method": "r²SCAN+U", "program": "dft", "energy_above_hull_meV_per_atom": 32, "magnetic_order": "antiferromagnetic"}, "run_times": {"this_property": ["HSE06 single point (32 atoms, 12 k-points, spin-polarised): 8.6 min on 16 vCPUs (AMD EPYC).", "HSE06 DFPT permittivity and Born charges with their ground state (32 atoms, 12 k-points, further k-points of its own for the field's response, spin-polarised): 6.9 min on 32 vCPUs (AMD EPYC).", "Together these used 6.0 vCPU-hours."]}}